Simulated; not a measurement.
{"formula": "NbFeRh14", "space_group": "P4/mmm", "property": "relaxed structure and formation energy", "method": {"name": "r²SCAN", "program": "dft", "known_error": "On magnetic metals in our tests, it missed measured formation enthalpies by 0.08 eV per atom and volumes by 2% on average. Its competing phases and elements may have used any of our builds. Put on one zero, their energies agreed within 0.13 meV per atom in nine of ten, but about one magnetic run in fifty ended in another state."}, "notes": ["A learned potential took the relaxation's first steps, and DFT finished it. No distortion of lower symmetry was looked for, except any that an order of spins or orbitals brings, so the crystal may be unstable against one.", "The hull is built from a list of measured and predicted phases of these elements, in the same method. Most of those were relaxed by a learned potential and then loosely by DFT, which in a few left the potential's cell as it was.", "In our tests the cohesive energies of 22 transition metals missed by 0.4 eV per atom on average, and a compound carries its elements' errors in proportion.", "The states at the Fermi level are averaged over about 0.1 eV.", "A label such as Rh1 counts that element's sites, in the structure's order.", "The formation energy is relative to bcc Nb, ferromagnetic bcc Fe and fcc Rh.", "Our list of phases has no other structure of this formula, so none was compared.", "r²SCAN puts the magnetic metals Cr, Fe and Co too low in energy beside many of their compounds, so one that has been made can seem unstable, most of all where that element is among its competing phases. In our tests, the formation energies of CoSb, Co₂P, Zr₂Co, HfCo₂, FeGe, FeSi and Cr₃Si lay about 0.1 to 0.2 eV per atom above measured ones, but those of Pt's alloys with Cr or Fe (CrPt₃, FePt, FePt₃ and Fe₃Pt) lay about as far below.", "r²SCAN can give a metal moments that are too large, or that the real one lacks, and can choose the wrong order."], "values": {"formation_energy_eV_per_atom": -0.147, "energy_above_hull_meV_per_atom": 31, "cohesive_energy_eV_per_atom": 5.6, "band_gap_eV": 0.0, "states_at_fermi_level_per_eV_per_atom": 1.08, "unenhanced_sommerfeld_coefficient_mJ_per_K2_per_mol_of_atoms": 2.53, "density_g_per_cm3": 11.89, "volume_Å3_per_atom": 13.87, "magnetic_order": "antiferromagnetic", "kind_of_order_is_decided_in_this_method": true, "net_moment_μB_per_formula_unit": 0.0, "dimensions_of_bonding": 3, "is_polar": false, "nearest_neighbours_Å": {"Rh–Rh": 2.68, "Fe–Rh": 2.69, "Nb–Rh": 2.7}, "neighbours": {"Nb": "12 Rh at 2.70 Å [cuboctahedron]", "Fe": "12 Rh (8 at 2.69 and 4 at 2.70 Å) [cuboctahedron]", "Rh1, Rh2 and Rh3": "12 Rh at 2.69 to 2.70 Å [cuboctahedron]", "Rh4": "2 Nb at 2.70 Å, 2 Fe at 2.70 Å and 8 Rh at 2.70 Å [cuboctahedron]", "Rh5": "10 Rh at 2.68 to 2.71 Å, 1 Fe at 2.69 Å and 1 Nb at 2.70 Å [cuboctahedron]"}, "shortest_distances_of_other_pairs_Å": {"Nb–Fe": 3.81}, "lowest_mixture_of_other_formulas": [{"formula": "FeRh7", "space_group": "Fm-3m", "share_of_atoms": 0.5, "formation_energy_eV_per_atom": -0.065, "structure_is_from": "Alexandria"}, {"formula": "NbRh3", "space_group": "P6_3/mmc", "share_of_atoms": 0.25, "formation_energy_eV_per_atom": -0.582, "structure_is_from": "the Materials Project"}, {"formula": "Rh", "share_of_atoms": 0.25}], "energy_above_that_mixture_meV_per_atom": 31}, "structure": {"cell": {"a": 5.391, "c": 7.636}, "sites": [["Nb", "1a", 0, 0, 0], ["Fe", "1c", 0.5, 0.5, 0], ["Rh", "1b", 0, 0, 0.5], ["Rh", "1d", 0.5, 0.5, 0.5], ["Rh", "2e", 0, 0.5, 0.5], ["Rh", "2f", 0, 0.5, 0], ["Rh", "8r", 0.2511, 0.2511, 0.25]], "relaxed_in": "r²SCAN", "before_relaxation": {"source": "a calculated one from the Alexandria database", "space_group": "P4/mmm", "cell": {"a": 5.444, "c": 7.72}, "sites": [["Nb", "1a", 0, 0, 0], ["Fe", "1c", 0.5, 0.5, 0], ["Rh", "1b", 0, 0, 0.5], ["Rh", "1d", 0.5, 0.5, 0.5], ["Rh", "2e", 0, 0.5, 0.5], ["Rh", "2f", 0, 0.5, 0], ["Rh", "8r", 0.2517, 0.2517, 0.2492]]}}, "run_times": {"relaxation_and_ground_state": ["The learned potential PET-OMat, first guess at the structure, which DFT may not use (16 atoms): 11 s on 4 vCPUs (AMD EPYC).", "r²SCAN single point, 2 runs (16 atoms, spin-polarised): 88 s (36 k-points) and 95 s (150 k-points, light settings) on 4 vCPUs (Intel Xeon).", "r²SCAN relaxation, 2 runs (spin-polarised): 22 s (16 atoms, 245 k-points, 5 steps) and 72 s (32 atoms, 5×5×5 k-mesh, 4 steps) on 16 vCPUs (Intel Xeon).", "r²SCAN single point, 4 runs (16 atoms, light settings): from 22 s (150 k-points) to 51 s (192 k-points, spin-polarised) on 4 vCPUs (Intel Xeon), summing to 2.5 min.", "r²SCAN single point, 8 runs (spin-polarised): from 16 s (16 atoms, 256 k-points, light settings) to 93 s (32 atoms, 360 k-points) on 16 vCPUs (Intel Xeon), summing to 6.3 min.", "r²SCAN single point with band energies (32 atoms, 360 k-points, bands at 58 k-points, spin-polarised): 1.8 min on 16 vCPUs (Intel Xeon).", "Together these used 3.0 vCPU-hours."]}}